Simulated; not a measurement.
{"formula": "Ca6AuSb2", "space_group": "P-62m", "property": "orbital make-up of the electronic states", "method": {"name": "r²SCAN+rVV10, with Löwdin's projections of the states", "program": "our DFT code", "known_error": "In our tests on 61 crystals, our DFT code and VASP agreed within 0.05 eV on a centre and 1 point on a share nine times in ten, but another choice of orbitals often changes a share by 10 to 60% of itself, and typically moves a centre by 0.1 eV, or by 0.3 for an early metal's d and 0.7 for a metal's p."}, "notes": ["Our DFT code projects the states on free atoms' orbitals, made orthogonal by Löwdin's method, and our own script averages over energy, so counts and shares are approximate.", "A shell's centre is the mean energy of the middle 80% of its filled states, over all its element's atoms, and its marks are the means around their 10% and 90% points. Its count includes its share of the bonds, so a formally empty shell has one too.", "Energies are from the Fermi level, and states are counted down to −12 eV, or −17 for Sb 5s and Sb 5p. A shell may have gaps between its marks, so its centre is a mean and needn't be a level. Weight in a distant band can pull a mark far out, and the centre too.", "Densities of states are of both spins, and are converged to about 5%, except beside narrow peaks and in dips. Those at the Fermi level are averaged over about 0.1 eV, so beside a steep edge they take in its tail.", "The empty d shell of Ca is projected on for the shares, and not for the counts.", "The d shell of Ca is wide enough to take in part of the neighbours' states, so its weight at the Fermi level can be too high.", "These states are calculated without spin–orbit coupling, which would split Au 5d and Sb 5p."], "caution": "Some of these results are doubtful; see the notes after them.", "values": {"filled_shells": {"Au 5d": {"electrons_per_atom": 9.8, "centre_eV": -4.46, "lower_mark_eV": -4.6, "upper_mark_eV": -4.3}, "Sb 5s": {"electrons_per_atom": 1.8, "centre_eV": -9.36, "lower_mark_eV": -9.6, "upper_mark_eV": -7.4}, "Sb 5p": {"electrons_per_atom": 5.0, "centre_eV": -2.53, "lower_mark_eV": -3.4, "upper_mark_eV": -1.2}}, "states_at_the_fermi_level_per_eV_per_atom": 0.14, "mean_states_per_eV_per_atom_in_ranges_from_the_fermi_level": {"−1.5 to 0 eV": 0.41, "−0.3 to 0 eV": 0.5, "0 to 0.3 eV": 0.086, "0 to 1.5 eV": 0.74}, "shares_at_the_fermi_level_percent": {"Ca 3d": 51, "Sb 5p": 7, "Au 5d": 1, "Sb 5s": 1, "the rest": 41}, "states_at_the_fermi_level_per_eV_per_atom_of_its_element": {"Ca 3d": 0.1, "Au 5d": 0.007, "Sb 5s": 0.003, "Sb 5p": 0.042}}, "structure": {"cell": {"a": 8.257, "c": 4.57}, "sites": [["Ca", "3f", 0.4084, 0, 0], ["Ca", "3g", 0.7527, 0, 0.5], ["Au", "1a", 0, 0, 0], ["Sb", "2d", "1/3", "2/3", 0.5]], "relaxed_in": "r²SCAN+rVV10", "starting_structure": "a calculated one from the Alexandria database"}, "ground_state": {"method": "r²SCAN+rVV10", "program": "our DFT code", "energy_above_hull_meV_per_atom": 19, "magnetic_order": "none"}, "notes_on_the_results": {"notes": ["Within 1.5 eV of the Fermi level the density of states, per eV and atom and averaged over about 0.1 eV, is highest (1.56) at +1.10 eV. Within 1.5 eV of the Fermi level it is lowest (0.024) at −1.10 eV.", "The rest of the states lies in shells that aren't named, such as most elements' outer s, or in no orbital, as between the atoms. At the Fermi level it is so large that the named shells are a poor description. Most metals' empty p shells aren't projected on, so their neighbours' counts and shares take in part of that weight."]}, "run_times": {"this_property": ["Our DFT code, r²SCAN+rVV10 single point with density of states, 2 runs (9 atoms, 200 k-points, 1,215-point k-mesh for the density of states): 22 to 28 s each on 16 vCPUs (AMD EPYC).", "Of these, the runs added for the analysis of the shells (methods run: r²SCAN+rVV10) used 7.5 vCPU-minutes.", "Of these, the runs added for the analysis of the Fermi level (methods run: r²SCAN+rVV10) used 5.9 vCPU-minutes.", "A calculation may also rest on runs that weren't added for it."]}}